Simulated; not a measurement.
{"formula": "PtSi3As2", "space_group": "P1", "property": "Pockels effect", "method": {"name": "r²SCAN perturbation theory for χ⁽²⁾, the Raman tensors, the Born charges and the vibrations at Γ, in a clamped cell at 0 K and at low optical frequency", "program": "The DFT code, with our own scripts for combining those by Veithen, Gonze and Ghosez's formula", "known_error": "In our tests on three crystals whose gaps in r²SCAN are under 1.5 eV, CdSe's r was 0.9 times the measured one, GaAs's 1.4 times, and CuCl's had the wrong sign."}, "notes": ["r is in Voigt's notation, with x along a and y in the plane of a and b. Symmetry gives the entries that aren't listed, and all change sign in the inverted crystal.", "Each largest value is over all polarisations of the light and directions of the field. The field's sense, which isn't given, is the one that makes r positive, and its parts' signs follow that.", "A field E changes the refractive index n by −n³rE/2.", "The electrons' and the ions' parts are given for the six largest entries only.", "The values leave out spin–orbit coupling."], "values": {"largest_r_pm_per_V": 3.16, "largest_n3r_pm_per_V": 236, "largest_n3r_over_the_permittivity_along_the_field_pm_per_V": 12.1, "of_the_largest_r": {"light_polarised": "at θ = 70° from z and φ = −133° from x", "field": "at θ = 71° from z and φ = −130° from x", "electrons_part_pm_per_V": 3.3, "ions_part_pm_per_V": -0.14, "clamped_permittivity_along_the_field": 19.6, "vibrations_that_give_most": [{"frequency_cm-1": 196, "part_pm_per_V": -0.12, "kinetic_energy": "67% on As, 19% on Pt and 14% on Si"}, {"frequency_cm-1": 219, "part_pm_per_V": -0.08, "kinetic_energy": "71% on As, 16% on Pt and 13% on Si"}, {"frequency_cm-1": 263, "part_pm_per_V": -0.08, "kinetic_energy": "83% on Si and 10% on As"}]}, "r_pm_per_V": {"r12": 1.6, "r61": 1.38, "r21": 1.05, "r62": 0.93, "r52": -0.83, "r41": -0.8, "r63": -0.78, "r22": 0.53, "r32": 0.47, "r11": -0.45, "r43": 0.32, "r23": -0.3, "r42": -0.29, "r33": 0.27, "r31": 0.14, "r53": 0.13, "r13": -0.09, "r51": -0.02}, "electrons_parts_pm_per_V": {"r12": 1.6, "r61": 1.4, "r21": 0.96, "r62": 1.0, "r52": -0.83, "r41": -0.74}, "ions_parts_pm_per_V": {"r12": -0.01, "r61": -0.02, "r21": 0.09, "r62": -0.07, "r52": -0.01, "r41": -0.06}, "refractive_indices_for_light_polarised": {"at θ = 82° from z and φ = −155° from x": 4.16, "at θ = 8° from z and φ = 26° from x": 4.391, "at θ = 90° from z and φ = −65° from x": 4.454}}, "structure": {"cell": {"a": 4.981, "b": 5.672, "c": 8.334, "alpha": 91.86, "beta": 93.25, "gamma": 108.06}, "sites": [["Pt", "1a", 0, 0, 0], ["Pt", "1a", 0.1417, 0.277, 0.428], ["Si", "1a", 0.1945, 0.7468, 0.8361], ["Si", "1a", 0.3239, 0.0518, 0.2341], ["Si", "1a", 0.4845, 0.312, 0.6563], ["Si", "1a", 0.7251, 0.6182, 0.102], ["Si", "1a", 0.8125, 0.2491, 0.1872], ["Si", "1a", 0.8188, 0.9044, 0.5021], ["As", "1a", 0.3373, 0.4081, 0.9124], ["As", "1a", 0.4394, 0.6853, 0.3144], ["As", "1a", 0.6402, 0.9866, 0.7515], ["As", "1a", 0.9402, 0.5613, 0.5942]], "relaxed_in": "r²SCAN", "starting_structure": "a calculated one from the Alexandria database"}, "ground_state": {"method": "r²SCAN", "program": "dft", "energy_above_hull_meV_per_atom": 0, "magnetic_order": "none"}, "notes_on_the_results": {"notes": ["The electrons' response keeps r²SCAN's own gap, which is about 0.7 eV on its k-mesh, though a mesh can miss the band edges. The cell is clamped, as above its acoustic resonances, so the part that a piezoelectric strain adds is left out.", "The product n³r is largest for about the same light and field as r.", "The ratio of n³r to the clamped permittivity along the field is largest for about the same light and field as r.", "The remaining notes are on the crystal's structure and ground state.", "At its size, the gap in r²SCAN is typically 20 to 40% too narrow, by our tests, and can be under half the real one."]}, "run_times": {"this_property": ["r²SCAN DFPT Raman tensors and χ⁽²⁾ with their ground state (12 atoms, 60 k-points, 770-point k-mesh for the density and further k-points of its own for the field's response): 24 min on 16 vCPUs (AMD EPYC).", "r²SCAN DFPT Γ-point phonons, permittivity and Born charges with their ground state (12 atoms, 120 k-points, further k-points of its own for the field's response): 4.0 min on 16 vCPUs (AMD EPYC).", "Together these used 7.4 vCPU-hours."]}}